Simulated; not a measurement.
{"property": "hyperfine couplings of a paramagnetic defect, as ESR and ENDOR would see them", "host": "wurtzite GaN", "formula": "GaN", "defect": "Al on a site of Ga next to a vacancy of Ga", "symbol": "Al_Ga–v_Ga", "charge": -2, "spin_S": "1/2", "method": "Every coupling is calculated by DFT, and not measured, in the plane-wave PAW program VASP 6.6.1 (a patched build), with the tensors as in Szász, Hornos, Marsman and Gali (Phys. Rev. B 88, 075202). Each is under its method's name: the screened hybrid HSE06; DD-PBE0, an unscreened hybrid with a share of 1/ε∞ = 0.184 of exact exchange (with ε∞ from r²SCAN in our DFT code); the meta-GGA r²SCAN; or the GGA PBEsol. With less exact exchange a trapped carrier tends to spread further. The cell has 156 sites, on r²SCAN's lattice from our DFT code, with the Γ point alone, a cutoff of 405 eV and the PAW files Al_GW, Ga_d_GW and N. The starting structure and the spin came from an earlier search over sites, shapes and spins, in r²SCAN and HSE06 in our DFT code. HSE06 relaxed it at that spin, aiming at forces under 0.05 eV/Å. Each method was then made self-consistent at that one structure and spin, from HSE06's orbitals. To show the one k-point's error, which is probably smaller in the hybrids, PBEsol was also run on a 2×2×2 Monkhorst–Pack mesh. The contact term includes VASP's perturbative term for the core's polarisation at N, which VASP finds with a GGA's potential in every method. It leaves out the frozen core's polarisation at Al and Ga. The calculation is scalar-relativistic, with no spin–orbit coupling, and so has no g shift and no orbital term. It has no vibrations either. Nuclear spins, moments and abundances are from EasySpin's table, after Stone (IAEA INDC(NDS)-0658 and 0650).", "lab_check": "For nuclei other than transition-metal guests' own, the method passed its check against 73 measured couplings of 45 centres: HSE06's median error in a coupling's size was 7%, with 65 within 30%. DD-PBE0's was 7%, r²SCAN's 10% and PBEsol's 19%. HSE06's median error in 16 measured quadrupole couplings' sizes was 8%, and 58 of 71 centres had the point group of their source's model. Signs weren't checked, and many of the measured values were read from abstracts or from others' tables. Another 8 measured centres have no finished calculation.", "known_error": "In tests in HSE06 on a few centres, the largest coupling of the atom with the most spin changed by up to 7% in a cell twice as large (5 centres, in SiC, AlN, Si₃N₄ and HfO₂), by up to 3% with a higher cutoff and finer grids (9 centres), and by under 1% when relaxed further (10). In the first two of those tests, weaker couplings changed by up to 11% and 6%. All of those were at the Γ point. For five more centres in smaller cells of InGaZnO₄, In₂O₃ and ZnO, three of them at a mean-value point, the higher cutoff and finer grids changed none by over 4%. In narrower gaps the spin reaches further, and the errors are larger: for Se⁺ in Si, in PBEsol, 512 sites on a mesh changed the nearest Si's coupling by about 20%, and a weaker one by over a factor of two. Each PAW file was tested on a few small radicals or free ions, against all-electron X2C in PySCF in the same functional, with the coupling's operator by our own code. Each isotope below has VASP's error in a for the worst test with s-like spin, and for the worst with pure p or d spin, whose a comes from polarisation alone, where there was such a test. Those errors are percentages of the all-electron HSE06 value, and a positive one lies on the side away from zero. With p or d spin, much of r²SCAN's and PBEsol's difference from HSE06 in a is this error in the core's treatment, so b and the atoms' spins compare the functionals more fairly. The field gradients weren't tested in that way. Quadrupole couplings of B, Zn, Ga, Ge and In may be somewhat off. Searching 61 defects again, with three times the random moves, found a lower state at 7 of their 183 stable charges (4%).", "definitions": "Couplings are for H = S·A·I, with the state's whole spin S, and include the sign of the isotope's magnetic moment. The isotropic part a is the contact term. The axial part b is half of the dipolar principal value of largest size, so an axial tensor has a + 2b along its axis and a − b across it. At g = 2, 28.0 MHz splits a line by 1 mT. Vzz is the electric field gradient's principal value of largest size, and η is |Vxx − Vyy|/|Vzz|. In the methods other than HSE06, b and Vzz are from the principal values whose axes lie nearest to HSE06's. An atom's spin is the net spin, in electrons, of all the space that is nearer to it than to any other atom, so a vacancy's is shared among its neighbours. The parts by angular momentum are those within its PAW sphere, which misses much of a diffuse orbital and can take in some of a neighbour's. Places are in Å from the defect's middle. They and the axes are in the Cartesian frame of the primitive cell below. A small v is a vacancy.", "notes": ["The quadrupole coupling of Al may be somewhat too small, through its PAW file."], "structure_in_HSE06": {"in_words": "One Al lies on a 4-fold site of Ga, with 4 N at 1.80 to 1.92 Å. A 4-fold site of Ga is empty, 3.17 Å from the Al.", "atoms_as_element_x_y_z_spin": ["Al -0.78 1.38 -0.01 0.00", "N 0.72 0.66 -0.67 0.02", "N -2.37 0.50 -0.62 0.00", "N -0.82 1.39 1.91 0.00", "N -0.84 3.20 -0.60 0.00", "N 2.50 -2.39 -0.69 0.02", "N 0.76 -1.39 2.13 0.02", "N -1.03 -2.42 -0.72 0.85"]}, "spin_on_all_atoms_by_element": {"HSE06": {"Al": 0.0, "Ga": -0.01, "N": 1.01}, "DD-PBE0": {"Al": 0.0, "Ga": -0.01, "N": 1.01}, "r²SCAN": {"Al": 0.0, "Ga": -0.02, "N": 1.02}, "PBEsol": {"Al": 0.0, "Ga": 0.01, "N": 0.99}, "PBEsol on the mesh": {"Al": 0.0, "Ga": 0.01, "N": 0.99}}, "isotopes": {"²⁷Al": {"I": "5/2", "γ/2π_MHz/T": 11.103, "Q_barn": 0.1466, "natural_abundance_percent": 100.0, "tests_on_radicals": {"with s-like spin": {"all_electron_a_in_HSE06_MHz": 640, "VASP's_error_percent": {"HSE06": -1, "r²SCAN": -5, "PBEsol": 0}}, "with pure p spin": {"all_electron_a_in_HSE06_MHz": -118, "VASP's_error_percent": {"HSE06": 4, "r²SCAN": 11, "PBEsol": -4}}, "VASP's_error_in_b_in_HSE06_percent": 0}}, "¹⁴N": {"I": "1", "γ/2π_MHz/T": 3.078, "Q_barn": 0.02044, "natural_abundance_percent": 99.632, "tests_on_radicals": {"with s-like spin": {"all_electron_a_in_HSE06_MHz": 127, "VASP's_error_percent": {"HSE06": 2, "r²SCAN": 13, "PBEsol": 5}}, "with pure p spin": {"all_electron_a_in_HSE06_MHz": 26.2, "VASP's_error_percent": {"HSE06": 6, "r²SCAN": 67, "PBEsol": 22}}, "VASP's_error_in_b_in_HSE06_percent": 3}}, "⁶⁹Ga": {"I": "3/2", "γ/2π_MHz/T": 10.248, "Q_barn": 0.171, "natural_abundance_percent": 60.108, "tests_on_radicals": {"with s-like spin": {"all_electron_a_in_HSE06_MHz": 1783, "VASP's_error_percent": {"HSE06": -1, "r²SCAN": -3, "PBEsol": 0}}, "with pure p spin": {"all_electron_a_in_HSE06_MHz": -310, "VASP's_error_percent": {"HSE06": 22, "r²SCAN": 31, "PBEsol": 5}}, "VASP's_error_in_b_in_HSE06_percent": -2}}}, "about_the_shells": "No symmetry was imposed on the runs. The approximate point group has those of the crystal's operations that keep the nearby atoms within 0.07 Å (0.2 Å in a flexible network, if its bonds match), and the main spins and their couplings within 15%, in HSE06 or on a mesh if one was run. Spins and tensors are averaged over it, since the supercell and its k-point often have less symmetry than the defect. Where they split like nuclei by more than that, the group found is too low. A shell is the nuclei of one element that lie about as far from the defect's middle and whose principal values match within about 5% of the largest, by symmetry or by chance. Its values are their mean, and its place, neighbours and axis are those of one of them. Only the defect's own atoms, those with the most spin and the most strongly coupled are given, and none that lies nearly as close to the defect's image in the next cell. The values are for one frozen structure, whose spin can be gathered on fewer atoms than ESR finds. A real centre that hops or tunnels between like distortions shows their average, and one on another of the host's sites may differ.", "approximate_point_group": "C1", "shells": [{"nucleus": "²⁷Al", "count": 1, "role": "the defect's own", "place_Å": "-0.78 1.38 -0.01", "from_the_nearest_atom_with_the_most_spin_Å": 3.88, "neighbours": "4 N at 1.80 to 1.92 Å", "spin_on_each_atom": {"HSE06": -0.001, "DD-PBE0": -0.001, "r²SCAN": -0.001, "PBEsol": 0.0, "PBEsol on the mesh": 0.0}, "isotropic_a_MHz": {"HSE06": -0.98, "DD-PBE0": -1.16, "r²SCAN": -1.66, "PBEsol": -2.31, "PBEsol on the mesh": -2.7}, "axial_b_MHz": {"HSE06": 0.31, "DD-PBE0": 0.29, "r²SCAN": 0.28, "PBEsol": 0.22, "PBEsol on the mesh": 0.21}, "principal_values_in_HSE06_MHz": [-1.31, -1.26, -0.36], "axis_of_b_in_HSE06": "0.01 0.98 0.18", "quadrupole_coupling_eQVzz/h_MHz": {"HSE06": -9.31, "DD-PBE0": -9.22, "r²SCAN": -8.89, "PBEsol": -8.78, "PBEsol on the mesh": -8.73}, "η_in_HSE06": 0.07}, {"nucleus": "¹⁴N", "count": 1, "role": "the one with the most spin in HSE06", "place_Å": "-1.03 -2.42 -0.72", "neighbours": "3 Ga at 1.92 to 1.93 Å", "spin_on_each_atom": {"HSE06": 0.852, "DD-PBE0": 0.82, "r²SCAN": 0.788, "PBEsol": 0.605, "PBEsol on the mesh": 0.6}, "spin_in_its_sphere_in_HSE06": {"s": 0.024, "p": 0.543}, "isotropic_a_MHz": {"HSE06": 38.1, "DD-PBE0": 34.8, "r²SCAN": 60.6, "PBEsol": 23.3, "PBEsol on the mesh": 23.4}, "core's_part_of_a_in_HSE06_MHz": -39.5, "axial_b_MHz": {"HSE06": 38.8, "DD-PBE0": 37.7, "r²SCAN": 36.6, "PBEsol": 27.5, "PBEsol on the mesh": 27.2}, "principal_values_in_HSE06_MHz": [116, -0.74, -0.68], "axis_of_b_in_HSE06": "0.82 0.47 0.32", "quadrupole_coupling_eQVzz/h_MHz": {"HSE06": 4.13, "DD-PBE0": 3.9, "r²SCAN": 3.58, "PBEsol": 2.01, "PBEsol on the mesh": 1.95}, "η_in_HSE06": 0.03}, {"nucleus": "⁶⁹Ga", "count": 1, "place_Å": "-0.78 -4.17 0.04", "from_the_nearest_atom_with_the_most_spin_Å": 1.92, "neighbours": "4 N at 1.92 to 1.96 Å", "spin_on_each_atom": {"HSE06": -0.005, "DD-PBE0": -0.004, "r²SCAN": -0.006, "PBEsol": -0.002, "PBEsol on the mesh": -0.002}, "spin_in_its_sphere_in_HSE06": {"s": -0.006, "p": -0.011, "d": 0.009}, "isotropic_a_MHz": {"HSE06": -103, "DD-PBE0": -97.7, "r²SCAN": -103, "PBEsol": -77.0, "PBEsol on the mesh": -74.5}, "axial_b_MHz": {"HSE06": 1.13, "DD-PBE0": 0.99, "r²SCAN": 1.1, "PBEsol": 1.13, "PBEsol on the mesh": 1.08}, "principal_values_in_HSE06_MHz": [-104, -104, -101], "axis_of_b_in_HSE06": "0.85 -0.15 0.51", "quadrupole_coupling_eQVzz/h_MHz": {"HSE06": 14.3, "DD-PBE0": 14.2, "r²SCAN": 13.9, "PBEsol": 13.5, "PBEsol on the mesh": 13.4}, "η_in_HSE06": 0.23}, {"nucleus": "⁶⁹Ga", "count": 1, "place_Å": "-2.41 -1.32 0.04", "from_the_nearest_atom_with_the_most_spin_Å": 1.92, "neighbours": "4 N at 1.92 to 1.97 Å", "spin_on_each_atom": {"HSE06": -0.005, "DD-PBE0": -0.004, "r²SCAN": -0.006, "PBEsol": -0.002, "PBEsol on the mesh": -0.002}, "spin_in_its_sphere_in_HSE06": {"s": -0.006, "p": -0.011, "d": 0.009}, "isotropic_a_MHz": {"HSE06": -103, "DD-PBE0": -97.4, "r²SCAN": -102, "PBEsol": -76.2, "PBEsol on the mesh": -75.0}, "axial_b_MHz": {"HSE06": 1.13, "DD-PBE0": 1.01, "r²SCAN": 1.13, "PBEsol": 1.11, "PBEsol on the mesh": 1.03}, "principal_values_in_HSE06_MHz": [-104, -104, -100], "axis_of_b_in_HSE06": "0.32 0.80 0.51", "quadrupole_coupling_eQVzz/h_MHz": {"HSE06": 14.2, "DD-PBE0": 14.1, "r²SCAN": 13.8, "PBEsol": 13.4, "PBEsol on the mesh": 13.3}, "η_in_HSE06": 0.25}, {"nucleus": "⁶⁹Ga", "count": 1, "place_Å": "-0.78 -2.28 -2.63", "from_the_nearest_atom_with_the_most_spin_Å": 1.93, "neighbours": "4 N at 1.92 to 1.95 Å", "spin_on_each_atom": {"HSE06": -0.003, "DD-PBE0": -0.002, "r²SCAN": -0.004, "PBEsol": 0.0, "PBEsol on the mesh": 0.0}, "spin_in_its_sphere_in_HSE06": {"s": -0.005, "p": -0.011, "d": 0.011}, "isotropic_a_MHz": {"HSE06": -97.0, "DD-PBE0": -92.2, "r²SCAN": -98.2, "PBEsol": -72.1, "PBEsol on the mesh": -71.2}, "axial_b_MHz": {"HSE06": 3.21, "DD-PBE0": 3.16, "r²SCAN": 3.04, "PBEsol": 2.93, "PBEsol on the mesh": 2.87}, "principal_values_in_HSE06_MHz": [-102, -98.5, -90.6], "axis_of_b_in_HSE06": "0.74 0.43 -0.51", "quadrupole_coupling_eQVzz/h_MHz": {"HSE06": -14.4, "DD-PBE0": -14.3, "r²SCAN": -13.9, "PBEsol": -14.1, "PBEsol on the mesh": -14.0}, "η_in_HSE06": 0.54}, {"nucleus": "⁶⁹Ga", "count": 1, "place_Å": "-5.59 -1.38 0.01", "from_the_nearest_atom_with_the_most_spin_Å": 4.74, "neighbours": "4 N at 1.94 to 1.96 Å", "spin_on_each_atom": {"HSE06": 0.003, "DD-PBE0": 0.003, "r²SCAN": 0.003, "PBEsol": 0.003, "PBEsol on the mesh": 0.003}, "spin_in_its_sphere_in_HSE06": {"p": 0.002, "d": 0.001}, "isotropic_a_MHz": {"PBEsol": 8.14, "PBEsol on the mesh": 4.35}, "axial_b_MHz": {"HSE06": 1.85, "DD-PBE0": 1.94, "r²SCAN": 1.99, "PBEsol": 1.89, "PBEsol on the mesh": 2.07}, "principal_values_in_HSE06_MHz": [10.8, 5.35, 5.24], "axis_of_b_in_HSE06": "0.78 -0.53 -0.34", "quadrupole_coupling_eQVzz/h_MHz": {"HSE06": 3.07, "DD-PBE0": 3.03, "r²SCAN": 3.07, "PBEsol": 3.13, "PBEsol on the mesh": 3.21}, "η_in_HSE06": 0.72}, {"nucleus": "¹⁴N", "count": 1, "place_Å": "-2.40 -5.06 -0.63", "from_the_nearest_atom_with_the_most_spin_Å": 2.97, "neighbours": "4 Ga at 1.94 to 1.96 Å", "spin_on_each_atom": {"HSE06": 0.035, "DD-PBE0": 0.037, "r²SCAN": 0.038, "PBEsol": 0.038, "PBEsol on the mesh": 0.037}, "spin_in_its_sphere_in_HSE06": {"s": 0.002, "p": 0.026}, "isotropic_a_MHz": {"HSE06": 4.9, "DD-PBE0": 4.57, "r²SCAN": 5.28, "PBEsol": 3.56, "PBEsol on the mesh": 3.84}, "core's_part_of_a_in_HSE06_MHz": -1.9, "axial_b_MHz": {"HSE06": 2.03, "DD-PBE0": 2.13, "r²SCAN": 2.21, "PBEsol": 2.07, "PBEsol on the mesh": 1.95}, "principal_values_in_HSE06_MHz": [8.96, 2.87, 2.86], "axis_of_b_in_HSE06": "0.58 0.81 0.04", "quadrupole_coupling_eQVzz/h_MHz": {"HSE06": -0.05, "DD-PBE0": -0.05, "r²SCAN": -0.05, "PBEsol": -0.1, "PBEsol on the mesh": -0.1}}, {"nucleus": "¹⁴N", "count": 1, "place_Å": "-3.99 -2.29 -0.63", "from_the_nearest_atom_with_the_most_spin_Å": 2.97, "neighbours": "4 Ga at 1.95 to 1.97 Å", "spin_on_each_atom": {"HSE06": 0.034, "DD-PBE0": 0.036, "r²SCAN": 0.036, "PBEsol": 0.036, "PBEsol on the mesh": 0.036}, "spin_in_its_sphere_in_HSE06": {"s": 0.002, "p": 0.025}, "isotropic_a_MHz": {"HSE06": 5.03, "DD-PBE0": 4.71, "r²SCAN": 5.34, "PBEsol": 3.68, "PBEsol on the mesh": 3.87}, "core's_part_of_a_in_HSE06_MHz": -1.82, "axial_b_MHz": {"HSE06": 1.96, "DD-PBE0": 2.04, "r²SCAN": 2.09, "PBEsol": 1.91, "PBEsol on the mesh": 1.94}, "principal_values_in_HSE06_MHz": [8.96, 3.07, 3.07], "axis_of_b_in_HSE06": "0.99 0.10 0.05", "quadrupole_coupling_eQVzz/h_MHz": {"HSE06": -0.08, "DD-PBE0": -0.08, "r²SCAN": -0.09, "PBEsol": -0.12, "PBEsol on the mesh": -0.12}}], "agreement_between_methods": {"about": "Each is against HSE06. The overlap is 1 − Σ|s − s′|/Σ(|s| + |s′|) over all atoms, and is 1 where their spins are the same. The counts and the mean are over the shells above that have a principal value of 5 MHz or more in HSE06, and the mean is of the changes' sizes, in the principal value whose axis lies nearest to that of HSE06's largest.", "DD-PBE0": {"overlap_of_the_atoms'_spins": 0.97, "shells_with_the_same_sign_of_a": "7 of 7", "same_strongest_shell": true, "mean_change_in_the_largest_principal_value_percent": 4}, "r²SCAN": {"overlap_of_the_atoms'_spins": 0.93, "shells_with_the_same_sign_of_a": "7 of 7", "same_strongest_shell": true, "mean_change_in_the_largest_principal_value_percent": 5}, "PBEsol": {"overlap_of_the_atoms'_spins": 0.76, "shells_with_the_same_sign_of_a": "7 of 7", "same_strongest_shell": false, "mean_change_in_the_largest_principal_value_percent": 21}}, "host_crystal": {"space_group": "P6_3mc", "primitive_cell_Å": ["3.1839 0.0000 0.0000", "-1.5920 2.7574 0.0000", "0.0000 0.0000 5.1846"], "supercell_matrix": [[3, -1, 1], [-2, -3, 2], [1, -2, -2]], "nearest_image_Å": 12.6}, "run_times": ["a rough start in PBEsol or PBEsol+U, an HSE06 relaxation, and the couplings in HSE06 and then in the three other methods, and in PBEsol on a mesh, in VASP (155 atoms): 6,173 s on 32 vCPUs (AMD EPYC)."]}